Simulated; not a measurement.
{"formula": "CsNp2Cl6", "space_group": "C2/m", "property": "refractive index and optical absorption", "method": {"name": "r²SCAN+rVV10 by independent particles, moved to HSE06's gap, without excitons, local fields, phonons or spin–orbit coupling", "program": "dft", "known_error": "We have no test on magnets, and in our tests on 54 other crystals with direct gaps over 1.2 eV, it missed the refractive index measured below the gap by 3% on average."}, "notes": ["Spin–orbit coupling, which is left out, splits a partly filled f shell, and may change the gap and this spectrum markedly.", "The onsets share the error of HSE06's gap. We have no test on such magnets, and in our tests on four magnetic dioxides of actinides HSE06 missed the measured gap by 0.3 eV on average.", "Coordinates of k are in the reciprocal axes of the conventional cell.", "The remaining notes are on the crystal's structure and ground state.", "A partly filled 5f shell has several states in r²SCAN, and a calculation can end in one that is up to 0.1 eV per atom above the lowest, with another gap and another ranking of the magnetic orders. An order of the 5f electrons can distort a crystal far more here than it really does: in our tests it strained a cubic one by 3.5%.", "The ground state's moments on neptunium are the spins alone, without the orbital moments that spin–orbit coupling brings. The real moments on neptunium, and their order, may be quite different, or they may vanish.", "r²SCAN puts the filled 5f levels of neptunium too high and the empty ones too low, so the real gap may be much wider than r²SCAN's, as it was by 1.5 to 2 eV in our tests of three dioxides.", "The ground state's two gaps alone don't show whether spin–orbit coupling has inverted the bands.", "r²SCAN+rVV10 can choose the wrong magnetic order, or give one to a crystal that really has none."], "caution": "Some of these results are doubtful; see the notes after them.", "structure": {"cell": {"a": 7.418, "b": 11.839, "c": 7.685, "beta": 91.91}, "sites": [["Cs", "2a", 0, 0, 0], ["Np", "4h", 0, 0.3432, 0.5], ["Cl", "4i", 0.3398, 0, 0.7122], ["Cl", "8j", 0.1929, 0.1902, 0.2894]], "relaxed_in": "r²SCAN+rVV10", "starting_structure": "a guess, made by putting other elements into a known structure and scaling its cell"}, "values": {"refractive_index_at_long_wavelengths": 1.81, "electronic_permittivity": 3.28, "refractive_index_at_589_nm": 1.67, "refractive_index_at_589_nm_by_polarisation": {"along b": 1.52, "at 44° from c": 1.67, "at 42° from a": 1.82}, "birefringence_at_long_wavelengths": 0.215, "birefringence_at_589_nm": 0.295, "abbe_number": null, "onset_of_direct_absorption_at_1_per_μm_eV": 1.43, "onset_above_band_gap_eV": 0.12, "onset_of_direct_absorption_at_10_per_μm_eV": 1.89, "direct_absorption_at_589_nm_per_μm": 1.8, "efficiency_of_an_ideal_solar_cell_0.5_μm_thick_by_direct_absorption_percent": 24.5}, "ground_state": {"method": "r²SCAN+rVV10", "program": "dft", "energy_above_hull_meV_per_atom": 135, "magnetic_order": "ferromagnetic", "kind_of_order_is_decided_in_this_method": false}, "notes_on_the_results": {"notes": ["Every transition is moved up by 0.92 eV, which makes the least direct gap 1.42 eV, as in HSE06. The band gap in HSE06 is 1.30 eV, and without phonons nothing is absorbed between the two.", "The transition across r²SCAN+rVV10's least direct gap, at a point near k = (0.2, 0, −0.35), is forbidden or nearly so: its Kane energy 2|p|²/m is under 0.01 eV. No transition at that point up to 3.0 eV higher has a mean Kane energy of 1 eV.", "Some polarisation reaches 1 per μm at 1.42 eV, and each has done so by 1.66 eV. But they don't all reach it at once until 2.36 eV.", "Up to 8 eV, the mean ε₂, smoothed by 0.1 eV, has peaks of 1.4 at 1.9 eV, 2.0 at 3.7 eV and 0.58 at 4.7 eV.", "Light of 589 nm lies above the direct gap, so the index there is the real part of a complex one, which we haven't tested and which can change fast with the wavelength. The mean index doesn't rise from 656 nm to 486, where it is 2.08 and 1.85, so it has no Abbe number.", "Sunlight (AM1.5G) offers 35.7 mA/cm² above the band gap of 1.30 eV, of which a film 500 nm thick on a mirror, with no reflection at its front, absorbs 26.6 by direct transitions. With only the radiative loss of a perfect absorber with that gap, a film's efficiency would be 24.5%. That is as uncertain as the absorption near the edge.", "The shift exceeds the gap that it corrects, so the strength of the absorption near the edge is uncertain. Where that absorption is strong, the index is uncertain too, even at long wavelengths. In a magnet one shift for all transitions is crude, and those within an ion's own shell, which colour many such crystals, are missing. With Np, spin–orbit coupling could lower the edge by anything from almost nothing to about 1.2 eV, and no value from this spectrum is corrected for that. If p, d or f levels of Np form a band edge, spin–orbit coupling mixes them, which can brighten a weak or forbidden transition, though not one that parity forbids, and can shrink the spread between polarisations. r²SCAN+rVV10 misplaces the f levels of Np, so the transitions from or to them are unreliable.", "The remaining notes are on the crystal's structure and ground state.", "The crystal's relaxation began in space group P-31m with 9 atoms in the primitive cell, and didn't keep that symmetry.", "The magnetic order is undecided, since the lowest states are too close to rank with confidence."]}, "run_times": {"this_property": ["HSE06 single point with band energies, 2 runs (9 atoms, 3×3×3 k-mesh, bands at 6 k-points, spin-polarised): 7.2 to 10 min each on 16 vCPUs (Intel Xeon).", "PBEsol+U single point, 2 runs (9 atoms, 8 k-points, spin-polarised): 21 s to 2.2 min each on 4 vCPUs (Intel Xeon).", "PBEsol+U search for the lowest filling of the orbitals (9 atoms, 8 k-points, spin-polarised, light settings): 2.0 min on 4 vCPUs (Intel Xeon).", "r²SCAN+rVV10 single point with independent-particle optics, 2 runs (9 atoms, 256 k-points, spin-polarised): 2.5 min (1 k-point for the optics, 37 empty bands) and 20 min (82 empty bands, k·p interpolation between the k-points) on 16 vCPUs (Intel Xeon).", "Together these used 11 vCPU-hours."]}}